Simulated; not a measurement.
{"formula": "C2H5KN3O4PS", "space_group": "P-1", "property": "spin–orbit splittings at the band edges", "method": {"name": "r²SCAN with spin–orbit coupling", "program": "dft", "known_error": "In our tests on 11 semiconductors with no atom heavier than tellurium, r²SCAN's split-off energies were typically 5% under the measured ones (in Carrier and Wei, arXiv:cond-mat/0403409), while its gaps are usually too narrow, and its spin splittings have had only one test against measurement (Sakano et al., arXiv:1205.3005)."}, "notes": ["The bands, and so the gap, were made self-consistent with spin–orbit coupling, with no atom moved.", "The crystal has an inversion, which with time reversal keeps every level twofold, so no band's spins are split.", "Coordinates of k are in the reciprocal axes of the conventional cell.", "The remaining notes are on the crystal's structure and ground state.", "The gap in r²SCAN+rVV10 is typically 20 to 30% too narrow, by our tests."], "values": {"r²SCAN_gap_without_the_coupling_eV": 4.25, "r²SCAN_gap_with_the_coupling_eV": 4.25, "valence_top_at": "near k = (0.13, −0.04, 0.21)", "conduction_bottom_at": "zone-boundary point k = (0.5, 0, 0.5)", "valence_spin_splitting_meV": 0, "valence_spin_splitting_coefficient_α_eV_Å": 0, "conduction_spin_splitting_meV": 0, "conduction_spin_splitting_coefficient_α_eV_Å": 0}, "structure": {"cell": {"a": 5.978, "b": 6.793, "c": 10.458, "alpha": 87.25, "beta": 78, "gamma": 77.06}, "sites": [["K", "2i", 0.0198, 0.1759, 0.1774], ["C", "2i", 0.2878, 0.498, 0.3558], ["C", "2i", 0.3309, 0.7847, 0.4787], ["P", "2i", 0.4289, 0.2651, 0.769], ["O", "2i", 0.19, 0.355, 0.3599], ["O", "2i", 0.259, 0.8829, 0.5814], ["O", "2i", 0.3878, 0.7945, 0.9157], ["O", "2i", 0.4078, 0.8861, 0.1632], ["N", "2i", 0.2163, 0.6408, 0.4538], ["N", "2i", 0.4698, 0.5202, 0.2588], ["N", "2i", 0.4767, 0.1942, 0.6109], ["H", "2i", 0.067, 0.6329, 0.5226], ["H", "2i", 0.3845, 0.8009, 0.0094], ["H", "2i", 0.3932, 0.0842, 0.5918], ["H", "2i", 0.4568, 0.9093, 0.8811], ["H", "2i", 0.4846, 0.5895, 0.8133], ["S", "2i", 0.0966, 0.3173, 0.8498]], "relaxed_in": "r²SCAN+rVV10", "starting_structure": "a calculated one from the Materials Project"}, "ground_state": {"method": "r²SCAN+rVV10", "program": "dft", "energy_above_hull_meV_per_atom": 83, "magnetic_order": "none"}, "notes_on_the_results": {"notes": ["Without the coupling, neither edge is a threefold level that lies clear of the other bands, so no split-off energy is given."]}, "run_times": {"this_property": ["r²SCAN single point, 2 runs (34 atoms): 8 s (30 k-points) and 23 s (108 k-points) on 16 vCPUs (AMD EPYC).", "r²SCAN single point with band energies, 2 runs (34 atoms, 30 k-points): 14 s (bands at 52 k-points) and 20 s (bands at 109 k-points) on 16 vCPUs (AMD EPYC).", "r²SCAN+SOC single point with band energies (34 atoms, 30 k-points, with a search for the band edges over many further k-points): 30 s on 16 vCPUs (AMD EPYC).", "Together these used 25 vCPU-minutes."]}}